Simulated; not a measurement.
{"formula": "Al4SiC4", "space_group": "P6_3mc", "property": "point defect", "of": {"defect": "interstitial H"}, "method": {"name": "HSE06 supercell at one k-point, with the atoms held where r²SCAN left them after a search in PBEsol, and corrected for its size", "program": "VASP 6.6.1, with our DFT code for the band gap and the permittivities, and pydefect 0.10.1 for the correction", "known_error": "Hydrogen's levels were 0.09 eV from measured ones on average in eight semiconductors."}, "notes": ["Charges from +1 to −1 were calculated, in a supercell of 126 atoms whose images lie 8.7 Å apart. There, at one mean-value k-point, away from Γ, VASP relaxed eleven defect structures with PBEsol, and then, with r²SCAN, the best at each charge that the defect held. A relaxation stops, often at its first step in the second functional, once it is predicted to gain under 4 meV more in the first or 8 meV in the second, and that gain is counted. One that runs out of steps may have up to 50 meV left. The size correction (after Kumagai and Oba) uses a static permittivity of 13.6 to 16.2 by axis.", "Only its likeliest places were calculated, so a lower one may have been missed. Only the nearest neighbours are listed, so longer bonds may be left out.", "The remaining notes are on the crystal's structure and ground state.", "The gap in r²SCAN is typically 20 to 30% too narrow, by our tests."], "caution": "The crystal's structure or ground state is in some doubt; see the notes after the results.", "values": {"host_band_gap_eV": 1.94, "stable_charges": [1, -1], "transition_levels": [{"charges": "+1/-1", "above_valence_band_eV": 1.22, "below_conduction_band_eV": 0.72}]}, "structure": {"cell": {"a": 3.276, "c": 21.689}, "sites": [["Al", "2a", 0, 0, 0], ["Al", "2b", "1/3", "2/3", 0.0849], ["Al", "2b", "1/3", "2/3", 0.3035], ["Al", "2b", "1/3", "2/3", 0.8956], ["Si", "2a", 0, 0, 0.1858], ["C", "2a", 0, 0, 0.1], ["C", "2a", 0, 0, 0.3488], ["C", "2b", "1/3", "2/3", 0.2132], ["C", "2b", "1/3", "2/3", 0.9836]], "relaxed_in": "r²SCAN", "starting_structure": "a measured one from the Crystallography Open Database"}, "ground_state": {"method": "r²SCAN", "program": "our DFT code", "energy_above_hull_meV_per_atom": 51, "magnetic_order": "none"}, "notes_on_the_results": {"notes": ["VASP then ran HSE06 on two of the defect's structures and on the perfect cell, with the atoms held. Those are the states that were stable in r²SCAN or might become so, and the hybrid hasn't tested any other charge. The valence-band top is the perfect cell's highest level, moved by r²SCAN's step from its k-point to the true top, and the gap of 1.9 eV is HSE06's by our DFT code.", "As the Fermi level rises through the gap, the defect's charge goes from +1 to −1. (+1/−1) lies 1.22 eV above the valence-band top and 0.72 eV below the conduction-band bottom. It takes more than one electron at once (negative U), and there the charge 0 lies 0.69 eV higher by a hydrogen-like estimate.", "Counting from the valence-band top, the study from r²SCAN's energies, in the same gap, has (+1/−1) at 1.24 eV.", "At a charge of +1, it has 1 C at 1.11 Å. At a charge of −1, it has 3 Al at 1.77 Å.", "The remaining notes are on the crystal's structure and ground state.", "Learned potentials relaxed some other structures of this formula and put them higher, and DFT didn't calculate them, so one may still be lower."]}, "run_times": {"this_property": ["Our DFT code, r²SCAN single point (18 atoms, 98 k-points): 9 s on 4 vCPUs (Intel Xeon).", "Our DFT code, HSE06 single point (18 atoms, 128 k-points): 42 s on 16 vCPUs (AMD EPYC).", "Our DFT code, r²SCAN single point with band energies (18 atoms, 162 k-points, bands at 4 k-points): 12 s on 4 vCPUs (AMD EPYC).", "Our DFT code, r²SCAN DFPT Γ-point phonons, permittivity and Born charges with their ground state (18 atoms, 128 k-points, further k-points of its own for the field's response): 30 s on 16 vCPUs (AMD EPYC).", "pydefect, finite-size charge corrections, 13 runs: 2 to 4 s each on 4 vCPUs (AMD EPYC), summing to 38 s.", "Its runs, timed or not, include those on the perfect crystal, and the semilocal search for the defect's structures."]}}